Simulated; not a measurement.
{"formula": "DyPdSb", "space_group": "P6_3mc", "property": "plasma frequency and Fermi velocity", "method": {"name": "r²SCAN", "program": "Our DFT code and BoltzTraP2 26.3.1", "known_error": "In our tests on 28 metals, its plasma frequencies missed the measured ones by 13% in the median and were mostly too high, most of all in the magnets Fe and FeSn, at 1.7 and 2.6 times the measured."}, "notes": ["BoltzTraP2 interpolated the bands from 2002 irreducible k-points. The sums over the Fermi surface are at 300 K, without spin–orbit coupling. The plasma frequency is Drude's, unscreened. All electrons are taken to have one mean free path λ, which isn't calculated. Correlations that make electrons heavier are left out.", "The remaining notes are on the crystal's structure and ground state.", "A real form can lie above another if it is made at high pressure or temperature. DFT can also misrank two forms, as r²SCAN puts rutile above anatase, and hcp Co above bcc.", "Dy is calculated as trivalent, with its 4f electrons held in the core, so their moment and levels are left out. Its PAW file is pslibrary's, regenerated with an added f projector that was set by agreement with VASP.", "The ground state's values with spin–orbit coupling are our DFT code's without it, plus the changes that VASP finds in r²SCAN, since our DFT code can't add it with our PAW files that hold 4f electrons in the core."], "caution": "Some of these results are doubtful; see the notes after them.", "values": {"plasma_frequency_eV": 1.13, "rms_fermi_velocity_1e5_m_per_s": 3.49, "resistivity_times_mean_free_path_1e-16_ohm_m2": 192, "lowest_plasma_frequency_eV": 0.86, "highest_plasma_frequency_eV": 1.24, "resistivity_times_mean_free_path_along_best_axis_1e-16_ohm_m2": 184, "resistivity_times_mean_free_path_along_worst_axis_1e-16_ohm_m2": 211}, "structure": {"cell": {"a": 4.565, "c": 7.428}, "sites": [["Dy", "2a", 0, 0, 0], ["Pd", "2b", "1/3", "2/3", 0.162], ["Sb", "2b", "1/3", "2/3", 0.7724]], "relaxed_in": "r²SCAN", "starting_structure": "a calculated one from the Materials Project"}, "ground_state": {"method": "r²SCAN", "program": "our DFT code", "energy_above_hull_meV_per_atom": 62, "magnetic_order_without_4f_moments": "none"}, "notes_on_the_results": {"notes": ["The plasma frequency is 1.24 eV in the ab plane and 0.86 along c, with a root mean square of 1.13. On their own k-mesh, these sums have 0.090 states per eV and atom at the Fermi level.", "The resistivity times λ is 184 × 10⁻¹⁶ Ω m² in the ab plane and 211 along c, with a harmonic mean of 192.", "In this method it has few carriers, whose number rests on a slight overlap of the bands, so these figures are only rough.", "The remaining notes are on the crystal's structure and ground state.", "The crystal lies 62 meV per atom above another structure of this formula, one from the Materials Project in space group F-43m."]}, "run_times": {"this_property": ["Our DFT code, r²SCAN single point with band energies, 2 runs (6 atoms, 486 k-points): 19 s (bands at 56 k-points) and 24 s (bands at 135 k-points) on 4 vCPUs (AMD EPYC).", "Our DFT code, r²SCAN single point with band energies, 7 runs (6 atoms, 486 k-points): from 9 s (bands at 320 k-points) to 39 s (bands at 2,002 k-points) on 16 vCPUs (AMD EPYC), summing to 1.9 min.", "BoltzTraP2, band interpolation and Boltzmann transport, 5 runs (6 atoms, 3 bands): from 3 s (56 irreducible k-points) to 32 s (2,002 irreducible k-points) on 4 vCPUs (AMD EPYC), summing to 49 s.", "Together these used 37 vCPU-minutes."]}}